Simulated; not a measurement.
{"formula": "InGa7Sb8", "space_group": "F-43m", "property": "surface energy and band edges", "of": {"face": "(1 1 0)", "terminations": ["Ga4Sb4, with InGa3Sb4 at 2.18 Å beneath it as cut", "InGa3Sb4, with Ga4Sb4 at 2.18 Å beneath it as cut"]}, "method": {"name": "r²SCAN+rVV10 on a slab, with HSE06 for the band edges that are marked so", "program": "dft", "known_error": "In our tests on ten faces, ionisation energies were on average 0.4 eV off in HSE06 and 0.8 in r²SCAN, and up to 1.1 and 1.7 too low (MgO), and seven faces' affinities 0.3 and 0.4 eV off on average, and up to 0.9 and 1.2; the surface energy is untested."}, "notes": ["The cut breaks 6.5 Ga–Sb (2.64 to 2.67 Å) and 0.9 In–Sb (2.76 Å) bonds per nm², for the two new faces together.", "The slab's two sides differ, so its energy and stress are their means, and any pair of numbers is in the order of the terminations.", "The slab is bare and stoichiometric. A learned potential (PET-OMat) chose its cut and starting positions, from which r²SCAN+rVV10 relaxed it, with its middle held. A reconstruction may have been missed.", "The remaining notes are on the crystal's structure and ground state.", "With spin–orbit coupling a gap in r²SCAN+rVV10 is usually too narrow, so it needn't be nearer the real one than the gap without."], "caution": "Some of these results are doubtful; see the notes after them.", "values": {"mean_surface_energy_J_per_m2": 0.65, "ionisation_energy_eV": [4.66, 4.63], "electron_affinity_eV": [4.39, 4.36], "ionisation_energy_hse06_eV": [4.79, 4.76], "electron_affinity_hse06_eV": [4.18, 4.14], "mean_tensile_surface_stress_averaged_over_directions_N_per_m": 0.5, "outer_atoms_move_out_from_slab_middle_A": [{"Sb": {"least": 0.18, "greatest": 0.41}, "Ga": -0.51}, {"In": -0.36, "Ga": -0.55, "Sb": {"least": 0.18, "greatest": 0.33}}]}, "structure": {"cell": {"a": 12.317}, "sites": [["In", "4a", 0, 0, 0], ["Ga", "4b", 0.5, 0.5, 0.5], ["Ga", "24g", 0.0002, 0.25, 0.25], ["Sb", "16e", 0.375, 0.375, 0.375], ["Sb", "16e", 0.8707, 0.8707, 0.8707]], "relaxed_in": "r²SCAN+rVV10", "starting_structure": "an ordered model of a disordered alloy, made by putting other elements into a structure from the Materials Project or the Crystallography Open Database and relaxing it with the learned potential PET-OMat", "slab": {"atoms": 80, "thickness_A": 21.8, "surface_cell": {"a": 8.71, "b": 12.32, "gamma": 90.0}}}, "ground_state": {"method": "r²SCAN+rVV10", "program": "dft", "energy_above_hull_meV_per_atom": 10, "magnetic_order": "none"}, "notes_on_the_results": {"notes": ["The values leave out spin–orbit coupling, which takes the crystal's gap from 0.26 to 0.00 eV, and can move both band edges. If it inverts the bands, the real face may have states that cross the gap.", "The remaining notes are on the crystal's structure and ground state.", "In r²SCAN+rVV10, a gap as narrow as this crystal's is often half the real one, or less."]}, "run_times": {"this_property": ["The learned potential PET-OMat, first guess at the structure, which DFT may not use (16 atoms): 8 s on 4 vCPUs (AMD EPYC).", "The learned potential PET-OMat, screening and relaxations of candidate slabs, 4 runs (at most 128 atoms): from 40 s (1 face) to 3.6 min (7 faces) on 16 vCPUs, summing to 7.2 min.", "r²SCAN+rVV10 single point, 14 runs: from 18 s (32 atoms, 16 k-points, cell with vacuum) to 6.4 min (80 atoms, 28 k-points, cell with vacuum) on 16 vCPUs (AMD EPYC), summing to 27 min.", "r²SCAN+rVV10 single point, 5 runs: from 31 s (32 atoms, 4 k-points, cell with vacuum) to 57 s (16 atoms, 80 k-points) on 4 vCPUs (AMD EPYC), summing to 3.6 min.", "r²SCAN+rVV10 relaxation in a fixed cell, 4 runs (cell with vacuum): from 23 s (48 atoms, 9 k-points, 5 steps) to 2.2 min (80 atoms, 6 k-points, 6 steps) on 16 vCPUs (AMD EPYC), summing to 3.9 min.", "r²SCAN+rVV10 single point with band energies, 2 runs (cell with vacuum): 39 s (48 atoms, 16 k-points, bands at 11 k-points) and 3.8 min (80 atoms, 12 k-points, bands at 14 k-points) on 16 vCPUs (AMD EPYC).", "r²SCAN+rVV10 single point with band energies, 2 runs (16 atoms, bands at 1 k-point): 11 s (3×3×3 k-mesh) and 15 s (4×4×4 k-mesh) on 4 vCPUs (AMD EPYC).", "HSE06 single point (16 atoms, 3×3×3 k-mesh): 22 s on 16 vCPUs (AMD EPYC).", "HSE06 single point with band energies (16 atoms, 3×3×3 k-mesh, bands at 2 k-points): 44 s on 16 vCPUs (AMD EPYC).", "HSE06 single point (48 atoms, 4 k-points, cell with vacuum): 22 min on 32 vCPUs (AMD EPYC).", "HSE06 single point (32 atoms, 4 k-points, cell with vacuum): 12 min on 16 vCPUs (AMD EPYC).", "Together these used 27 vCPU-hours.", "These runs were for 5 cuts of its faces together."]}}